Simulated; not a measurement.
{"formula": "AgPt2Te3", "space_group": "P-3m1", "property": "orbital make-up of the electronic states", "method": {"name": "r²SCAN, with Löwdin's projections of the states", "program": "our DFT code", "known_error": "In our tests on 61 crystals, our DFT code and VASP agreed within 0.05 eV on a centre and 1 point on a share nine times in ten, but another choice of orbitals often changes a share by 10 to 60% of itself, and typically moves a centre by 0.1 eV, or by 0.3 for an early metal's d and 0.7 for a metal's p."}, "notes": ["Our DFT code projects the states on free atoms' orbitals, made orthogonal by Löwdin's method, and our own script averages over energy, so counts and shares are approximate.", "A shell's centre is the mean energy of the middle 80% of its filled states, over all its element's atoms, and its marks are the means around their 10% and 90% points. Its count includes its share of the bonds, so a formally empty shell has one too.", "Energies are from the Fermi level, and states are counted down to −12 eV, or −17 for Te 5s and Te 5p. A shell may have gaps between its marks, so its centre is a mean and needn't be a level. Weight in a distant band can pull a mark far out, and the centre too.", "Densities of states are of both spins, and are converged to about 5%, except beside narrow peaks and in dips. Those at the Fermi level are averaged over about 0.1 eV, so beside a steep edge they take in its tail.", "The rest of the states lies in shells that aren't named, such as most elements' outer s, or in no orbital, as between the atoms. Most metals' empty p shells aren't projected on, so their neighbours' counts and shares take in part of that weight.", "These states are calculated without spin–orbit coupling, which would split Pt 5d and Te 5p.", "The remaining notes are on the crystal's structure and ground state.", "r²SCAN puts Cu's and Ag's filled d levels too high, so such a compound's gap is typically 0.6 to 1.1 eV too narrow, and can close."], "structure": {"cell": {"a": 7.964, "c": 5.371}, "sites": [["Ag", "2d", "1/3", "2/3", 0.3173], ["Pt", "1a", 0, 0, 0], ["Pt", "3e", 0.5, 0, 0], ["Te", "6i", 0.174, 0.826, 0.7532]], "relaxed_in": "r²SCAN", "starting_structure": "a calculated one from the Alexandria database"}, "values": {"filled_shells": {"Ag 4d": {"electrons_per_atom": 9.9, "centre_eV": -3.72, "lower_mark_eV": -4.6, "upper_mark_eV": -2.4}, "Pt 5d": {"electrons_per_atom": 9.0, "centre_eV": -3.14, "lower_mark_eV": -5.1, "upper_mark_eV": -1.3}, "Te 5s": {"electrons_per_atom": 1.9, "centre_eV": -11.37, "lower_mark_eV": -12.5, "upper_mark_eV": -6.3}, "Te 5p": {"electrons_per_atom": 4.2, "centre_eV": -3.14, "lower_mark_eV": -5.7, "upper_mark_eV": -0.5}}, "states_at_the_fermi_level_per_eV_per_atom": 0.15, "mean_states_per_eV_per_atom_in_ranges_from_the_fermi_level": {"−1.5 to 0 eV": 0.77, "−0.3 to 0 eV": 0.46, "0 to 0.3 eV": 0.063, "0 to 1.5 eV": 0.19}, "shares_at_the_fermi_level_percent": {"Te 5p": 68, "Pt 5d": 17, "Ag 4d": 3, "Te 5s": 2, "the rest": 11}, "states_at_the_fermi_level_per_eV_per_atom_of_its_element": {"Ag 4d": 0.025, "Pt 5d": 0.075, "Te 5s": 0.006, "Te 5p": 0.2}}, "ground_state": {"method": "r²SCAN", "program": "our DFT code", "energy_above_hull_meV_per_atom": 23, "magnetic_order": "none"}, "notes_on_the_results": {"notes": ["Within 1.5 eV of the Fermi level the density of states, per eV and atom and averaged over about 0.1 eV, is highest (1.10) at −1.20 eV. Within 1.5 eV of the Fermi level it is lowest (0.066) at +0.15 eV.", "The remaining notes are on the crystal's structure and ground state.", "Spin–orbit coupling takes the ground state's density of states at the Fermi level from 0.15 to 0.18 per eV per atom."]}, "run_times": {"this_property": ["Our DFT code, r²SCAN single point with density of states (12 atoms, 175 k-points, 1,200-point k-mesh for the density of states): 28 s on 16 vCPUs (AMD EPYC)."]}}